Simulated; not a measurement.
{"formula": "Pd4GaSi", "space_group": "Pnma", "property": "relaxed structure and formation energy", "method": {"name": "r²SCAN", "program": "dft", "known_error": "On alloys and other crystals with few anions or none in our tests, it missed measured formation enthalpies by 0.05 eV per atom and volumes by 1.5% on average. Its competing phases and elements may have used any of our builds. Put on one zero, their energies agreed within 0.13 meV per atom in nine of ten, but about one magnetic run in fifty ended in another state."}, "notes": ["A learned potential took the relaxation's first steps, and DFT finished it. No distortion of lower symmetry was looked for, except any that an order of spins or orbitals brings, so the crystal may be unstable against one.", "The hull is built from a list of measured and predicted phases of these elements, in the same method. Most of those were relaxed by a learned potential and then loosely by DFT, which in a few left the potential's cell as it was.", "In our tests the cohesive energies of 22 transition metals missed by 0.4 eV per atom on average, and a compound carries its elements' errors in proportion.", "The states at the Fermi level are averaged over about 0.1 eV.", "A label such as Pd1 counts that element's sites, in the structure's order.", "The formation energy is relative to fcc Pd (ferromagnetic in r²SCAN, unlike the real metal; the moments lower that metal by about 10 meV per Pd atom), α-Ga and diamond Si.", "Our list of phases has no other structure of this formula, so none was compared."], "structure": {"cell": {"a": 6.581, "b": 3.523, "c": 15.084}, "sites": [["Pd", "4c", 0.0074, 0.25, 0.0687], ["Pd", "4c", 0.0593, 0.25, 0.7872], ["Pd", "4c", 0.117, 0.25, 0.3486], ["Pd", "4c", 0.1382, 0.25, 0.5499], ["Ga", "4c", 0.2494, 0.25, 0.1917], ["Si", "4c", 0.2507, 0.25, 0.941]], "relaxed_in": "r²SCAN", "before_relaxation": {"source": "a calculated one from the Alexandria database", "space_group": "Pnma", "cell": {"a": 6.638, "b": 3.536, "c": 15.283}, "sites": [["Pd", "4c", 0.0076, 0.25, 0.0685], ["Pd", "4c", 0.0576, 0.25, 0.7873], ["Pd", "4c", 0.1179, 0.25, 0.3485], ["Pd", "4c", 0.1379, 0.25, 0.5503], ["Ga", "4c", 0.2498, 0.25, 0.1915], ["Si", "4c", 0.2501, 0.25, 0.9413]]}}, "values": {"formation_energy_eV_per_atom": -0.668, "energy_above_hull_meV_per_atom": 0, "cohesive_energy_eV_per_atom": 4.65, "band_gap_eV": 0.0, "states_at_fermi_level_per_eV_per_atom": 0.31, "unenhanced_sommerfeld_coefficient_mJ_per_K2_per_mol_of_atoms": 0.72, "density_g_per_cm3": 9.94, "volume_Å3_per_atom": 14.57, "magnetic_order": "none", "dimensions_of_bonding": 3, "is_polar": false, "nearest_neighbours_Å": {"Pd–Si": 2.41, "Pd–Ga": 2.45}, "neighbours": {"Pd1": "1 Ga at 2.45 Å, 3 Si (2 at 2.45 and 1 at 2.50 Å) and 8 Pd at 2.72 to 3.02 Å [distorted cuboctahedron]", "Pd2": "4 Ga (2 at 2.60 and 2 at 2.71 Å), 1 Si at 2.64 Å and 6 Pd (2 at 2.83, 2 at 2.92 and 2 at 2.94 Å)", "Pd3": "2 Si at 2.41 Å, 2 Ga at 2.49 and 2.52 Å and 8 Pd at 2.86 to 3.04 Å", "Pd4": "3 Si (2 at 2.52 and 1 at 2.55 Å), 2 Ga at 2.87 Å and 8 Pd at 2.88 to 3.04 Å", "Ga": "9 Pd at 2.45 to 2.87 Å", "Si": "9 Pd at 2.41 to 2.64 Å"}, "shortest_distances_of_other_pairs_Å": {"Ga–Ga": 3.52, "Si–Si": 3.52, "Ga–Si": 3.78}, "lowest_mixture_of_other_formulas": [{"formula": "Pd2Ga", "space_group": "Pnma", "share_of_atoms": 0.5, "formation_energy_eV_per_atom": -0.645, "structure_is_from": "the Materials Project"}, {"formula": "Pd2Si", "space_group": "P-62m", "share_of_atoms": 0.5, "formation_energy_eV_per_atom": -0.683, "structure_is_from": "the Materials Project"}], "energy_above_that_mixture_meV_per_atom": -4}, "notes_on_the_results": {"notes": ["The relaxed crystal is itself among the listed phases, one from Alexandria.", "No lower state came from starting with parallel spins."]}, "run_times": {"relaxation_and_ground_state": ["The learned potential PET-MAD, first guess at the structure, which DFT may not use (24 atoms): 11 s on 4 vCPUs (Intel Xeon).", "r²SCAN single point, 2 runs (24 atoms): 29 s (30 k-points, spin-polarised) and 35 s (100 k-points, light settings) on 4 vCPUs (Intel Xeon).", "r²SCAN single point, 3 runs (24 atoms): from 28 s (288 k-points) to 45 s (100 k-points, spin-polarised, light settings) on 16 vCPUs (Intel Xeon), summing to 1.9 min.", "r²SCAN relaxation (24 atoms, 108 k-points, 6 steps): 50 s on 16 vCPUs (Intel Xeon).", "r²SCAN single point with band energies (24 atoms, 140 k-points, bands at 142 k-points): 88 s on 16 vCPUs (Intel Xeon).", "Together these used 71 vCPU-minutes."]}}